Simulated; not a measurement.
{"material": "amorphous SiO₂/largely crystalline HfO₂ with an oxide layer of 75% Dy and 25% Nb", "family": "dipole layers between amorphous silica and largely crystalline hafnia", "design": {"dopant": "Dy", "codopant": "Nb", "share": 25}, "added_cations_1e14_per_cm2": {"Dy": 5.44, "Nb": 1.81}, "method": "Learned potentials made this structure. NEP89 quenched the two films, and PET-MAD relaxed them, and then, with every mass set to 25 u, melted the middle of the stack at 5000 K, held it at 3200 K for 4.5 ps, cooled it to 1400 K in 9 ps and then to 100 K, and relaxed it. r²SCAN in our DFT code at 500 eV (PAW, Γ point, dipole correction) then relaxed it for up to 12 steps, towards 0.12 eV/Å. Atoms tagged 0 stayed where the potentials put them, and those tagged 2 moved as one body. The undoped stacks' and crystalline oxides' values were calculated beforehand in our DFT code, with the same PAW files. A threshold shift is the vacuum step of a blank, which is the same stack with a layer of HfO₂, less this stack's. The learned potential is poor for open 4f shells, so it melted Y in place of Dy, and only the DFT relaxation tells the two apart. There Dy is trivalent, with its 4f electrons held in the core, so their levels are left out of the gap.", "check_against_measurements": "This method missed its check: for six elements, differences between mean shifts were 0.32 V off, where 0.25 was allowed and predicting no change gives 0.44. That supports a large change's direction, and not its size. The other quantities are unchecked. Measured with Dy alone, in other stacks: about −0.25 V from a 1 nm cap, of which an unknown share reached the interface (Van Elshocht et al., Journal of Vacuum Science and Technology B 27, 209, 2009). No measured shift was compared for Nb.", "limits": "There is no silicon channel, gate metal or fixed charge, and the layer was put at the interface by hand. The potentials have no explicit long-range electrostatics. PET-MAD's energies favour large dipoles more than r²SCAN's do, so it probably exaggerates differences between layers. The slab's free faces can set its gap. The melt's height is fixed by an assumed volume for each oxide, which the added thickness mostly repeats.", "note": "This is one small glass. Its step scatters from glass to glass by 0.6 to 1.2 V, depending on the layer, so only the mean of many is a prediction. A state's shares are as our DFT code divides it among the atoms, and another division would give other shares.", "caution": "Some of these results are doubtful; see the notes after them.", "zero_of_the_shifts": "The blank only adds HfO₂ to HfO₂, which should shift nothing, yet its vacuum step lies 0.26 ± 0.05 V from that of the stack with no layer, for an unknown cause. So the zero of these shifts is unsure by about that much, and those from the blank were mostly more negative than the measured ones.", "threshold_shift_of_all_cells_V": {"mean": -0.32, "standard_error": 0.066, "cells": 128, "mean_from_the_stack_with_no_layer": -0.056}, "r2SCAN": {"vacuum_step_hafnia_less_silica_eV": -0.655, "slab_gap_eV": 3.688, "highest_filled_state_shares": {"O": 0.95, "Si": 0.0, "Hf": 0.05, "Dy": 0.0, "Nb": 0.0}, "lowest_empty_state_shares": {"O": 0.34, "Si": 0.01, "Hf": 0.03, "Dy": 0.04, "Nb": 0.58}, "threshold_shift_V": -0.64, "largest_force_left_eV_per_angstrom": 0.076, "dopants": {"Dy": {"effective_coordination_number": 5.61, "oxygen_bond_angstrom": 2.264, "share_of_its_oxygens_on_Si": 0.44, "share_of_its_oxygens_on_Hf": 0.44}, "Nb": {"effective_coordination_number": 4.64, "oxygen_bond_angstrom": 1.925, "share_of_its_oxygens_on_Si": 0.1, "share_of_its_oxygens_on_Hf": 0.5}}, "Si_O_Si_bridges": 43, "oxygens_on_one_Si": 10, "O_O_bonds": 0}, "structure_from_the_learned_potentials": {"cell_angstrom": [10.5, 10.5, 29.0], "elements": "O O Si O O O O Si O O O Si O O O Si O Si Si O O O O O O O Si O Si Si O O O Si O O Si O Si O Si O O O O Si O O Si O Si O O O O Si O O Si O O Si Si O O Si Si O Si Si O O O O Hf O O O O O O O O O Hf Hf O Hf Hf O O Hf O Hf O O O Hf O Hf Hf O O O O O O Hf Hf O O O Hf Hf O O Hf O Hf O O Hf O O O Hf O O O O Hf Hf O Hf O O O Hf O O O O Hf Hf Dy O Dy O O O O O Dy Dy Nb Dy O O Nb O O O Dy O O O", "tags": "1000100110000110010010110010011010101111100110011111001110000100111100112212111222122212111221121121212122212211121212112222122111122211211121211111111111111111111111", "positions_angstrom": [[6.39, 8.958, 9.742], [10.329, 9.98, 5.278], [3.38, 1.358, 5.981], [6.757, 5.049, 8.174], [0.594, 9.564, 9.888], [6.169, 8.656, 5.477], [4.841, 9.188, 7.66], [4.371, 9.006, 13.027], [5.41, 2.708, 13.536], [3.032, 5.545, 5.052], [8.821, 7.913, 5.354], [7.364, 7.682, 6.021], [7.902, 3.769, 6.206], [8.461, 7.449, 10.352], [3.608, 1.824, 10.327], [0.332, 0.782, 6.096], [10.494, 8.426, 7.386], [4.389, 2.026, 8.9], [10.331, 9.633, 8.475], [9.469, 2.91, 8.202], [8.996, 4.605, 10.14], [4.723, 3.605, 8.802], [5.047, 5.832, 10.256], [5.603, 0.916, 8.967], [10.488, 4.592, 6.497], [1.016, 7.548, 5.087], [10.139, 3.713, 9.444], [3.54, 8.05, 5.715], [9.413, 3.357, 6.641], [4.298, 6.077, 11.705], [1.196, 2.552, 16.295], [0.295, 0.471, 7.699], [0.234, 2.741, 10.588], [10.304, 8.426, 5.756], [1.231, 6.377, 14.91], [1.853, 0.997, 5.66], [0.544, 10.003, 11.461], [6.564, 4.956, 15.248], [3.41, 0.39, 11.045], [7.683, 5.564, 12.085], [10.022, 2.264, 11.965], [9.912, 2.078, 5.774], [6.963, 6.157, 5.717], [6.572, 3.746, 10.529], [0.851, 4.664, 8.972], [3.625, 4.202, 5.819], [1.872, 6.428, 7.218], [0.392, 8.783, 12.424], [7.792, 8.382, 9.151], [3.839, 9.745, 9.972], [5.78, 4.633, 9.427], [9.93, 0.649, 11.934], [3.558, 1.579, 7.588], [3.666, 2.724, 5.129], [4.387, 0.014, 12.331], [5.202, 9.824, 9.075], [2.79, 5.632, 11.779], [4.324, 0.111, 5.514], [2.386, 6.914, 5.734], [5.187, 4.408, 6.186], [7.48, 7.823, 7.62], [2.524, 9.598, 15.33], [4.714, 9.126, 6.058], [2.556, 3.998, 7.042], [8.342, 7.716, 13.136], [8.813, 6.804, 11.856], [7.917, 4.172, 11.274], [1.946, 0.316, 11.657], [6.7, 4.818, 6.563], [1.29, 4.928, 7.454], [0.981, 9.954, 15.102], [8.762, 9.653, 8.895], [6.388, 5.728, 23.883], [1.138, 8.482, 22.123], [3.006, 2.458, 17.125], [1.129, 5.754, 21.931], [5.789, 4.599, 17.787], [6.443, 9.864, 20.332], [9.606, 8.153, 16.615], [4.642, 8.484, 22.111], [4.64, 0.509, 21.926], [6.388, 0.478, 23.879], [5.634, 9.129, 14.009], [2.885, 5.73, 23.877], [9.89, 9.602, 22.42], [8.136, 1.765, 23.516], [2.768, 4.696, 20.255], [8.137, 7.014, 23.513], [1.047, 0.606, 19.796], [4.257, 2.402, 18.98], [9.104, 2.232, 16.515], [4.638, 1.767, 23.51], [4.636, 3.233, 22.12], [4.942, 0.576, 19.719], [9.762, 1.662, 19.395], [9.888, 8.167, 23.948], [0.712, 4.908, 17.913], [8.167, 0.429, 19.818], [6.386, 8.169, 23.935], [4.531, 4.343, 19.356], [4.637, 7.019, 23.504], [8.464, 9.772, 18.164], [6.385, 2.919, 23.944], [8.471, 4.088, 18.22], [1.134, 3.23, 22.12], [9.885, 5.725, 23.883], [8.144, 8.479, 22.122], [10.156, 8.414, 18.516], [9.883, 4.349, 22.413], [9.884, 2.917, 23.94], [4.509, 6.404, 15.515], [9.949, 4.396, 20.314], [8.122, 5.424, 19.686], [2.884, 4.35, 22.413], [9.947, 9.715, 20.267], [2.891, 8.168, 23.934], [2.72, 5.993, 16.223], [9.891, 0.476, 23.892], [10.306, 3.113, 17.945], [1.526, 7.422, 18.93], [2.885, 2.918, 23.94], [2.891, 9.601, 22.409], [8.143, 0.503, 21.935], [4.639, 5.754, 21.927], [7.185, 6.826, 18.638], [1.136, 1.765, 23.512], [2.892, 0.477, 23.877], [3.023, 8.934, 13.91], [1.683, 2.152, 18.728], [6.792, 0.485, 16.218], [5.883, 6.476, 17.22], [6.388, 4.35, 22.414], [8.134, 3.226, 22.12], [1.134, 7.016, 23.512], [4.522, 10.035, 18.146], [3.034, 4.409, 14.762], [8.135, 5.753, 21.931], [0.972, 5.635, 19.749], [9.675, 6.846, 19.638], [6.34, 4.479, 20.314], [1.133, 0.507, 21.931], [2.937, 10.02, 20.204], [6.394, 9.602, 22.409], [3.054, 8.705, 18.426], [5.278, 0.85, 14.695], [4.886, 2.668, 16.046], [6.446, 6.953, 13.953], [6.738, 1.572, 19.041], [1.187, 9.846, 18.244], [5.114, 5.382, 12.955], [4.162, 6.942, 18.184], [8.907, 10.027, 14.871], [10.393, 1.371, 15.01], [7.023, 2.77, 17.191], [4.969, 4.141, 14.572], [10.314, 8.113, 14.344], [2.681, 8.379, 16.427], [3.23, 4.392, 17.475], [7.937, 9.45, 16.319], [6.922, 7.874, 15.988], [8.512, 2.9, 12.079], [3.326, 0.477, 15.695], [1.33, 4.993, 13.183], [10.221, 6.144, 12.273], [0.326, 2.804, 13.269], [4.599, 7.686, 12.107]]}, "structure_after_r2SCAN": {"cell_angstrom": [10.5, 10.5, 29.0], "elements": "O O Si O O O O Si O O O Si O O O Si O Si Si O O O O O O O Si O Si Si O O O Si O O Si O Si O Si O O O O Si O O Si O Si O O O O Si O O Si O O Si Si O O Si Si O Si Si O O O O Hf O O O O O O O O O Hf Hf O Hf Hf O O Hf O Hf O O O Hf O Hf Hf O O O O O O Hf Hf O O O Hf Hf O O Hf O Hf O O Hf O O O Hf O O O O Hf Hf O Hf O O O Hf O O O O Hf Hf Dy O Dy O O O O O Dy Dy Nb Dy O O Nb O O O Dy O O O", "tags": "1000100110000110010010110010011010101111100110011111001110000100111100112212111222122212111221121121212122212211121212112222122111122211211121211111111111111111111111", "positions_angstrom": [[6.406, 8.969, 9.739], [10.329, 9.98, 5.278], [3.38, 1.358, 5.981], [6.757, 5.049, 8.174], [0.646, 9.582, 9.847], [6.169, 8.656, 5.477], [4.841, 9.188, 7.66], [4.46, 8.97, 12.902], [5.489, 2.667, 13.34], [3.032, 5.545, 5.052], [8.821, 7.913, 5.354], [7.364, 7.682, 6.021], [7.902, 3.769, 6.206], [8.49, 7.414, 10.293], [3.601, 1.83, 10.314], [0.332, 0.782, 6.096], [10.494, 8.426, 7.386], [4.392, 2.029, 8.896], [10.331, 9.633, 8.475], [9.469, 2.91, 8.202], [9.008, 4.594, 10.12], [4.723, 3.605, 8.802], [5.051, 5.858, 10.152], [5.611, 0.922, 8.959], [10.488, 4.592, 6.497], [1.016, 7.548, 5.087], [10.151, 3.708, 9.431], [3.54, 8.05, 5.715], [9.413, 3.357, 6.641], [4.299, 6.079, 11.598], [1.308, 2.433, 16.108], [0.295, 0.471, 7.699], [0.254, 2.704, 10.533], [10.304, 8.426, 5.756], [1.334, 6.304, 14.786], [1.853, 0.997, 5.66], [0.583, 9.981, 11.425], [6.678, 4.89, 15.007], [3.429, 0.39, 11.024], [7.708, 5.553, 12.04], [10.049, 2.24, 11.913], [9.912, 2.078, 5.774], [6.963, 6.157, 5.717], [6.576, 3.738, 10.51], [0.857, 4.668, 8.968], [3.625, 4.202, 5.819], [1.872, 6.428, 7.218], [0.42, 8.714, 12.305], [7.801, 8.379, 9.144], [3.838, 9.752, 9.939], [5.788, 4.626, 9.411], [9.967, 0.623, 11.907], [3.558, 1.579, 7.588], [3.666, 2.724, 5.129], [4.459, 0.01, 12.26], [5.216, 9.829, 9.069], [2.783, 5.676, 11.667], [4.324, 0.111, 5.514], [2.386, 6.914, 5.734], [5.187, 4.408, 6.186], [7.48, 7.823, 7.62], [2.629, 9.518, 15.159], [4.714, 9.126, 6.058], [2.556, 3.998, 7.042], [8.398, 7.699, 13.046], [8.869, 6.77, 11.794], [7.929, 4.15, 11.25], [1.978, 0.297, 11.663], [6.7, 4.818, 6.563], [1.29, 4.928, 7.454], [1.075, 9.826, 14.962], [8.767, 9.658, 8.897], [6.542, 5.604, 23.617], [1.292, 8.358, 21.856], [3.132, 2.382, 16.915], [1.283, 5.631, 21.665], [5.934, 4.523, 17.55], [6.593, 9.756, 20.065], [9.679, 8.018, 16.403], [4.795, 8.36, 21.845], [4.794, 0.385, 21.66], [6.542, 0.354, 23.612], [5.718, 9.081, 13.879], [3.039, 5.606, 23.611], [10.044, 9.478, 22.154], [8.29, 1.641, 23.25], [2.907, 4.572, 20.009], [8.29, 6.89, 23.247], [1.187, 0.493, 19.548], [4.425, 2.31, 18.725], [9.211, 2.104, 16.329], [4.792, 1.643, 23.243], [4.79, 3.109, 21.854], [5.095, 0.478, 19.465], [9.914, 1.548, 19.167], [10.041, 8.043, 23.682], [0.877, 4.787, 17.646], [8.312, 0.323, 19.572], [6.539, 8.046, 23.669], [4.682, 4.258, 19.13], [4.791, 6.895, 23.238], [8.611, 9.687, 17.92], [6.539, 2.796, 23.678], [8.607, 4.023, 17.947], [1.287, 3.106, 21.854], [10.038, 5.601, 23.617], [8.297, 8.355, 21.856], [10.29, 8.296, 18.27], [10.037, 4.225, 22.147], [10.038, 2.794, 23.674], [4.608, 6.291, 15.353], [10.113, 4.259, 20.024], [8.272, 5.33, 19.439], [3.038, 4.226, 22.147], [10.09, 9.593, 20.01], [3.045, 8.045, 23.668], [2.814, 5.912, 16.097], [10.045, 0.353, 23.626], [10.419, 3.016, 17.738], [1.666, 7.258, 18.552], [3.039, 2.795, 23.674], [3.044, 9.478, 22.143], [8.297, 0.38, 21.669], [4.792, 5.63, 21.661], [7.336, 6.751, 18.432], [1.29, 1.642, 23.246], [3.046, 0.354, 23.611], [3.096, 8.847, 13.733], [1.846, 2.042, 18.522], [6.894, 0.415, 16.012], [6.014, 6.404, 17.032], [6.541, 4.227, 22.148], [8.288, 3.102, 21.854], [1.288, 6.892, 23.246], [4.674, 9.93, 17.899], [3.113, 4.318, 14.622], [8.289, 5.63, 21.665], [1.13, 5.518, 19.483], [9.848, 6.728, 19.408], [6.513, 4.355, 20.056], [1.287, 0.383, 21.665], [3.087, 9.894, 19.956], [6.548, 9.478, 22.143], [3.203, 8.606, 18.225], [5.377, 0.808, 14.5], [5.014, 2.592, 15.851], [6.484, 6.888, 13.781], [6.892, 1.485, 18.823], [1.33, 9.726, 18.009], [5.118, 5.325, 12.793], [4.308, 6.838, 18.023], [9.015, 9.939, 14.696], [10.505, 1.252, 14.845], [7.134, 2.676, 16.99], [5.06, 4.083, 14.41], [10.392, 7.982, 14.229], [2.861, 8.3, 16.23], [3.38, 4.303, 17.295], [8.019, 9.372, 16.11], [7.005, 7.79, 15.792], [8.541, 2.874, 12.034], [3.424, 0.41, 15.486], [1.407, 4.919, 13.102], [10.252, 6.078, 12.238], [0.381, 2.779, 13.188], [4.691, 7.663, 11.976]]}, "notes_on_the_results": {"known_limit": "Where our DFT code holds a lanthanide's 4f shell in the core, it uses pslibrary's PAW files with an added f projector. That projector was set by agreement with VASP, so a repeat in VASP isn't wholly independent. "}, "run_times": ["melt and quench of 2 cells with the learned potential PET-MAD, 64 runs (166 atoms): 2,020 to 5,031 s each on 4 vCPUs (AMD EPYC, Intel Xeon).", "r²SCAN relaxation in our DFT code, 128 runs (166 atoms): 117 to 952 s each on 16 vCPUs (AMD EPYC, Intel Xeon).", "HSE06 single point in our DFT code, 4 runs (166 atoms): 514 to 1,185 s each on 16 vCPUs (AMD EPYC, Intel Xeon)."]}